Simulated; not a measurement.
{"formula": "RbLiThTe3", "space_group": "Cmcm", "property": "band gap under pressure", "method": {"name": "r²SCAN+rVV10, from cells of slightly less and more volume with the shape and atoms relaxed, at 0 K", "program": "dft", "known_error": "In our tests of r²SCAN on nine mostly stiff crystals without moments, the gap's dE/d ln V was on average 1.0 eV from the measured one and its dE/dP 7 meV per GPa, though a soft crystal's error per GPa can be many times that."}, "notes": ["The slopes leave out spin–orbit coupling, which can change them.", "The remaining notes are on the crystal's structure and ground state.", "The gap in r²SCAN+rVV10 is typically 20 to 30% too narrow, by our tests.", "With spin–orbit coupling a gap in r²SCAN+rVV10 is usually too narrow, so it needn't be nearer the real one than the gap without."], "structure": {"cell": {"a": 4.582, "b": 15.536, "c": 11.92}, "sites": [["Rb", "4c", 0, 0.2553, 0.25], ["Li", "4c", 0, 0.5376, 0.25], ["Th", "4a", 0, 0, 0], ["Te", "4c", 0, 0.938, 0.25], ["Te", "8f", 0, 0.3681, 0.5541]], "relaxed_in": "r²SCAN+rVV10", "starting_structure": "a calculated one from the Open Quantum Materials Database"}, "values": {"gap_slope_with_pressure_meV_per_GPa": -130, "gap_slope_with_log_volume_eV": 2.82, "least_direct_gap_slope_with_log_volume_eV": 1.81, "hydrostatic_bulk_modulus_GPa": 21.6}, "ground_state": {"method": "r²SCAN+rVV10", "program": "dft", "energy_above_hull_meV_per_atom": 0, "band_gap_eV": 2.0, "band_gap_with_spin_orbit_eV": 1.8, "magnetic_order": "none"}, "notes_on_the_results": {"notes": ["With 2% less and more volume (steps of 0.02 in ln V), and the shape and atoms relaxed, the pressure changes by +0.46 and −0.41 GPa, which is a bulk modulus of 21.6 GPa. Each 1% of volume changes a by 0.19%, b by 0.66% and c by 0.15%.", "The r²SCAN+rVV10 gap changes by −59 meV when squeezed and by +53 meV when stretched, so dE/d ln V is 2.82 eV and dE/dP is −130.3 meV per GPa.", "The least direct gap changes by −38 meV when squeezed and by +34 meV when stretched, so its dE/d ln V is 1.81 eV and its dE/dP is −83.8 meV per GPa."]}, "run_times": {"this_property": ["r²SCAN+rVV10 relaxation in a fixed cell, 6 runs (12 atoms, 96 k-points): from 15 s (3 steps) to 32 s (4 steps) on 16 vCPUs (Intel Xeon), summing to 2.1 min.", "r²SCAN+rVV10 single point with band energies, 3 runs (12 atoms, 24 k-points, bands at 55 k-points): 14 to 27 s each on 16 vCPUs (Intel Xeon), summing to 59 s.", "Together these used 49 vCPU-minutes."]}}